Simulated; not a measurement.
{"formula": "Cs2KAmCl6", "space_group": "Fm-3m", "property": "effective masses", "method": {"name": "r²SCAN+rVV10 without spin–orbit coupling or phonons, as the bare bands' conductivity masses, averaged over each edge's carriers at 300 K", "program": "The DFT code and BoltzTraP2 26.3.1"}, "notes": ["The distance to the next band is the least at one k-point, among the states within 0.1 eV of the edge.", "The masses are averaged over magnetic domains.", "A density-of-states mass is that of one band with both spins which would hold as many carriers.", "Spin–orbit coupling splits a degenerate valence top, and in our tests on nine cubic crystals made the holes' density-of-states mass 1.8 times lighter.", "The moments are held in their order, which a real crystal may have lost at 300 K. Another order, even of nearly the same energy, can halve or double a heavy mass.", "In reality an actinide's 5f bands are much changed by spin–orbit coupling and by correlation, which are left out, so the figures for any edge that is made of them are only a rough guide.", "The remaining notes are on the crystal's structure and ground state.", "Nearly all the compounds of Am from which the hull is built are copies of like elements' compounds, so a missing competing phase is likelier than usual.", "A partly filled 5f shell has several states in r²SCAN, and a calculation can end in one that is up to 0.1 eV per atom above the lowest, with another gap and another ranking of the magnetic orders. In our tests against measurement, r²SCAN bound trivalent americium too weakly, by about 0.8 eV for each Am atom, and tetravalent by 0.4. So it can make americium divalent where it really isn't.", "The ground state's moments on americium are the spins alone, without the orbital moments that spin–orbit coupling brings. In trivalent americium, the usual kind, the orbital moment cancels the spin, so americium may really have no moment.", "r²SCAN puts the filled 5f levels of americium too high and the empty ones too low, so the real gap may be much wider than r²SCAN's, as it was by 1.5 to 2 eV in our tests of three dioxides.", "With spin–orbit coupling a gap in r²SCAN+rVV10 is usually too narrow, so it needn't be nearer the real one than the gap without.", "r²SCAN+rVV10 can choose the wrong magnetic order, or give one to a crystal that really has none."], "caution": "Some of these results are doubtful; see the notes after them.", "structure": {"cell": {"a": 11.209}, "sites": [["Cs", "8c", 0.25, 0.25, 0.25], ["K", "4a", 0, 0, 0], ["Am", "4b", 0.5, 0.5, 0.5], ["Cl", "24e", 0.2605, 0, 0]], "relaxed_in": "r²SCAN+rVV10", "starting_structure": "a guess, made by putting other elements into another crystal's structure, with its cell estimated from like compounds, by learned potentials and a fit to DFT's volumes"}, "values": {"electron_mass_mₑ": 18, "electron_density_of_states_mass_mₑ": 5.3, "effective_density_of_conduction_states_at_300_K_per_cm3": 3.1e+20, "conduction_bottom_at": "L", "distance_to_the_next_conduction_band_of_its_spin_eV": 3.28, "distance_to_the_conduction_bottom_of_the_other_spin_eV": 2.56, "hole_mass_mₑ": 33, "hole_density_of_states_mass_mₑ": 12, "effective_density_of_valence_states_at_300_K_per_cm3": 1e+21, "valence_top_at": "Γ", "distance_to_the_next_valence_band_of_its_spin_eV": 0.0, "distance_to_the_valence_top_of_the_other_spin_eV": 1.81}, "ground_state": {"method": "r²SCAN+rVV10", "program": "dft", "energy_above_hull_meV_per_atom": 30, "magnetic_order": "ferromagnetic", "kind_of_order_is_decided_in_this_method": false}, "notes_on_the_results": {"notes": ["Two bands of one spin meet at the valence top, to within 5 meV.", "The gap of these bands, 0.66 eV, is well under HSE06's, 3.10, so their edges may be other states than the real ones, or have other shapes.", "The remaining notes are on the crystal's structure and ground state.", "The magnetic order is undecided, since the lowest states are too close to rank with confidence.", "A distortion to a lower symmetry strains the crystal by up to 1.5%, which is averaged out in the structure that is given."], "on_the_method": {"known_error": "We have no test on magnets or on bands as narrow as its electrons' and holes', whose masses depend strongly on the functional, and whose real carriers often hop as small polarons."}}, "run_times": {"this_property": ["r²SCAN+rVV10 single point with band energies, 4 runs (10 atoms, 5×5×5 k-mesh, spin-polarised): from 11 s (bands at 28 k-points) to 85 s (bands at 320 k-points) on 16 vCPUs, summing to 3.1 min.", "BoltzTraP2, band interpolation and Boltzmann transport (10 atoms, 4 bands, 34 irreducible k-points): 5 s on 4 vCPUs (AMD EPYC).", "Together these used 49 vCPU-minutes."]}}